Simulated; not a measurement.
{"property": "core-level binding energies and their shifts (XPS)", "surface": "Ir(111), with a quarter layer of O in fcc hollows (2×2)", "species": "H2Se (hydrogen selenide), adsorbed whole. Its Se is bonded to 1 Ir of the surface.", "structure_from": "r²SCAN+rVV10 in our DFT code relaxed it, after a search with a learned potential. It's the lowest structure found in which the adsorbate stays whole, and its reactions, which may lead lower, weren't searched for. In that functional it lies at -1.55 eV from the clean slab and the free adsorbate.", "series": ["Core levels after adsorption of the hydrides of Ge, As, Se and Br on Ir(111), with a quarter layer of O in fcc hollows (2×2), changing the element", "Core levels after adsorption of the hydrides of group 16 on Ir(111), with a quarter layer of O in fcc hollows (2×2), changing the element"], "slab": "The slab was cut from the bulk crystal, with 4 atomic layers. The lowest 2 are held at the bulk's places. Here its cell has 64 Ir, 4 O, Se and 2 H in all, on 1.02 nm², which makes 0.98 of the added species per nm².", "definition": "A binding energy is the energy that takes one electron out of that atom's core shell, with the other electrons relaxed and the nuclei held, as in the main line of an X-ray photoelectron spectrum (XPS). It counts from the Fermi level. For a shift from a gas, the clean face's work function is added. A shift is this line less the other, so that a positive one is a higher binding energy. Its initial-state part is the change in the depth of the shell's Kohn–Sham level without a hole, and its final-state part is the rest, which is negative where the hole is better screened. Satellites, multiplets and vibrations are left out.", "method": "Plane-wave PAW DFT in VASP 6.6.1, in r²SCAN, RPBE and PBEsol, all on that one structure, with a cutoff of 450 eV, real-space projectors, Gaussian smearing of 0.15 eV, a shifted 3×3 mesh, and the Coulomb kernel cut off across the vacuum. The PAW files are Ir, O, Se_GW and H. Each energy is the difference of two self-consistent total energies, with and without the hole (ΔSCF). The hole is spherical and has no spin, and the rest of the core is frozen. The runs have no spin. The electron goes to the Fermi level. Our own classical correction, for a charge and its mirror image with the calculated dipole, takes out the repulsion of the hole's periodic images. Charges are Bader's, from critic2, and count the hole's own. They're only a rough guide to a shift, since a hole makes its atom's basin swell, and the border between two atoms of one element moves easily. So a species' gain of Bader electrons overstates what the hole draws from the slab, most of all where its atom is bonded to the surface. A bond here is a distance within about 0.4 Å of the sum of two covalent radii.", "scale": "The calculation gives only differences, so each functional is made to match one measured line of each element, which no shift depends on: Se 3d5/2 at 53.1 eV from the Fermi level in 2H-NbSe₂ (as given by Merentsov et al., 2023); Ir 4f7/2 at 60.8 eV from the Fermi level in iridium (as given by the X-Ray Data Booklet).", "known_errors": "Our lab check was on faces of metals, clean and with atoms or small molecules. r²SCAN missed 19 measured shifts of the substrate's own top atoms by 0.07 eV on average, or 20% of their mean size (RPBE by 0.06 eV and PBEsol by 0.06 eV), and by 0.1 at most, and had the right sign in 15 of the 15 of 0.2 eV or more. It missed 34 binding energies by 0.20 eV on average, or 0.05% (RPBE by 0.26 eV and PBEsol by 0.27 eV), and by 0.7 at most. In a change of those from one species or surface to another it missed by 0.29 eV, or 23% of the changes' mean size. That met our own marks. It had no case like this one, with such a species on this sort of substrate, so these values' errors may be larger. The scale of Se is set in a metallic crystal, and carries over to other materials less well. On such scales r²SCAN's binding energies of gases were off from measurements by -0.1 to +0.1 eV for Sn, -1.2 to -0.3 eV for Ti, -1.1 to -0.3 eV for Cr, +0.3 to +0.4 eV for Fe and +0.2 to +0.9 eV for Co (at most 0.3%), and no other element was tested. A distance between such a line and another element's has that error too, and shifts between like compounds should be surer. On the molecules by which we chose the PAW files, r²SCAN's shifts differed on average from those of all-electron PySCF, whose whole core relaxes, by 0.03 eV for Se (2%; 2 molecules; 0.03 eV in the final-state part alone). No all-electron calculation has tested the frozen core of Ir. In tests on Al, Cu or Ru, a line moved by 0.02 eV on average and 0.07 at most with the holes twice as far apart, at the same coverage (6 holes, in PBEsol); by 0.01 eV on average and 0.02 at most with a finer k-mesh (6 holes, in PBEsol); by 0.04 eV on average and 0.14 at most with a cutoff of 600 eV and exact projectors (6 holes, in r²SCAN). At the top of a tall species the holes' distance moved one by 0.11 eV. No thicker slab of a metal was tested. No shift of a surface species from a free molecule was checked against measurements, and such a one also has the error of the face's vacuum level. The lines are for this coverage, and include the field of the species in the other cells. In three PBEsol tests outside metals, a quarter of the coverage moved a line by 0.14 to 0.37 eV, or 14 to 27% of the species' change to the vacuum level. A line also depends on its structure: bonds 0.02 Å shorter moved one molecule's Hf 4f by 0.22 eV.", "substrate": {"about": "Its own lines are of a hole in a supercell of 64 atoms of the bulk crystal, at the slab's calculated lattice. The scales' crystals have lattices of their own, so even a pure metal's line can differ a little from the one that sets its scale.", "binding_energy_eV": {"Ir 4f7/2": {"r²SCAN": 60.81, "RPBE": 60.81, "PBEsol": 60.81}}, "clean_face's_work_function_eV": {"r²SCAN": 5.71, "RPBE": 5.47, "PBEsol": 5.73}, "work_function_with_the_species_in_r²SCAN_eV": 4.94}, "lines": [{"line": "Se 3d5/2", "atom": "Se1", "which_is": "Se in H2Se, bonded to 2 H, and to Ir of the surface", "atoms_like_it_with_itself": 1, "bond_lengths_ang": {"H": [1.48, 1.48], "surface Ir": [2.46]}, "height_over_the_clean_face's_outermost_heavy_atom_ang": 1.3, "binding_energy_eV": {"r²SCAN": 56.07, "RPBE": 55.91, "PBEsol": 55.77}, "shifts": [{"from": "free H2Se's Se bonded to 2 H", "eV": {"r²SCAN": -0.69, "RPBE": -0.89, "PBEsol": -0.71}, "initial-state_part_in_r²SCAN_eV": 2.54, "final-state_part_in_r²SCAN_eV": -3.23}], "in_r²SCAN": {"bader_charge_without_and_with_the_hole_e": [0.37, 0.23], "species'_gain_of_bader_electrons_with_the_hole": 0.67, "correction_for_the_hole's_images_already_included_eV": -0.02}}, {"line": "Ir 4f7/2", "atom": "Ir2", "which_is": "surface Ir bonded to 9 Ir, and to Se of the species", "atoms_like_it_with_itself": 1, "bond_lengths_ang": {"Ir": "2.73 to 2.74", "species Se": [2.46]}, "height_over_the_clean_face's_outermost_heavy_atom_ang": -1.2, "binding_energy_eV": {"r²SCAN": 60.47, "RPBE": 60.48, "PBEsol": 60.48}, "shifts": [{"from": "the substrate's own line", "eV": {"r²SCAN": -0.33, "RPBE": -0.33, "PBEsol": -0.33}, "initial-state_part_in_r²SCAN_eV": -0.48, "final-state_part_in_r²SCAN_eV": 0.15}], "in_r²SCAN": {"bader_charge_without_and_with_the_hole_e": [-0.06, -0.21], "correction_for_the_hole's_images_already_included_eV": 0.0}}], "agreement_of_the_functionals": {"shifts_whose_sign_they_agree_on": 2, "shifts_whose_sign_they_disagree_on": 0, "their_mean_span": "0.10 eV, or 20% of the shifts' mean size"}, "clean_face's_top_atoms'_binding_energies_in_r²SCAN_eV": ["Ir bonded to O and 9 Ir, 1.2 Å deep: 60.71", "Ir bonded to 9 Ir, 1.3 Å deep: 60.08", "Ir bonded to 12 Ir, 3.4 Å deep: 60.88"], "structure": {"about": "In Å, with z along the outward normal. The atoms with lines are numbered, and the rest of the species and the slab's nearest atoms follow.", "cell_ang": [[10.844, 0.0, 0.0], [-5.422, 9.391, 0.0], [0.0, 0.0, 20.0]], "atoms": ["Se1 0.00 0.00 0.00", "Ir2 -0.09 -0.05 -2.46", "H -1.39 0.40 0.32", "H -0.31 -1.41 0.31", "O -0.09 -3.18 -1.26", "O -2.80 1.51 -1.26", "Ir 2.64 -0.12 -2.48", "Ir 1.22 2.34 -2.48", "Ir -1.51 -2.38 -2.49", "Ir -2.82 -0.12 -2.49", "Ir 1.33 -2.38 -2.49", "Ir -1.39 2.34 -2.48", "Ir 1.26 0.72 -4.71", "Ir -0.08 -1.61 -4.71", "Ir -1.43 0.72 -4.72", "O 2.63 1.52 -1.27"]}, "run_times": ["the ground state of a slab in VASP, in PBEsol and then RPBE and then r²SCAN (71 atoms): 3,661 s on 16 vCPUs (Intel Xeon).", "a core hole of a slab in VASP, in PBEsol and then RPBE and then r²SCAN, 2 runs (71 atoms): 1,823 to 1,871 s each on 16 vCPUs (Intel Xeon)."]}